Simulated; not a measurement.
{"material": "amorphous SiO₂/largely crystalline HfO₂ with an oxide layer of Ac", "family": "dipole layers between amorphous silica and largely crystalline hafnia", "design": {"dopant": "Ac", "codopant": null, "share": 50}, "added_cations_1e14_per_cm2": {"Ac": 7.26}, "method": "Learned potentials made this structure. NEP89 quenched the two films, and PET-MAD relaxed them, and then, with every mass set to 25 u, melted the middle of the stack at 5000 K, held it at 3200 K for 4.5 ps, cooled it to 1400 K in 9 ps and then to 100 K, and relaxed it. r²SCAN at 500 eV (PAW, Γ point, dipole correction) then relaxed it for up to 12 steps, towards 0.12 eV/Å. Atoms tagged 0 stayed where the potentials put them, and those tagged 2 moved as one body. The undoped stacks' and crystalline oxides' values were calculated beforehand in the DFT code, with the same PAW files. A threshold shift is the vacuum step of a blank, which is the same stack with a layer of HfO₂, less this stack's.", "check_against_measurements": "This method missed its check: for six elements, differences between mean shifts were 0.32 V off, where 0.25 was allowed and predicting no change gives 0.44. That supports a large change's direction, and not its size. The other quantities are unchecked. No measured shift was compared for Ac.", "limits": "There is no silicon channel, gate metal or fixed charge, and the layer was put at the interface by hand. The potentials have no explicit long-range electrostatics. PET-MAD's energies favour large dipoles more than r²SCAN's do, so it probably exaggerates differences between layers. The slab's free faces can set its gap. The melt's height is fixed by an assumed volume for each oxide, which the added thickness mostly repeats.", "note": "This is one small glass. Its step scatters from glass to glass by 0.6 to 1.2 V, depending on the layer, so only the mean of many is a prediction. A state's shares are as the DFT code divides it among the atoms, and another division would give other shares.", "zero_of_the_shifts": "The blank only adds HfO₂ to HfO₂, which should shift nothing, yet its vacuum step lies 0.26 ± 0.05 V from that of the stack with no layer, for an unknown cause. So the zero of these shifts is unsure by about that much, and those from the blank were mostly more negative than the measured ones.", "threshold_shift_of_all_cells_V": {"mean": -0.705, "standard_error": 0.076, "cells": 128, "mean_from_the_stack_with_no_layer": -0.44}, "r2SCAN": {"vacuum_step_hafnia_less_silica_eV": -0.176, "slab_gap_eV": 3.652, "highest_filled_state_shares": {"Si": 0.0, "O": 0.96, "Hf": 0.04, "Ac": 0.0}, "lowest_empty_state_shares": {"Si": 0.02, "O": 0.62, "Hf": 0.2, "Ac": 0.16}, "threshold_shift_V": -1.216, "largest_force_left_eV_per_angstrom": 0.073, "dopants": {"Ac": {"effective_coordination_number": 5.93, "oxygen_bond_angstrom": 2.561, "share_of_its_oxygens_on_Si": 0.43, "share_of_its_oxygens_on_Hf": 0.6}}, "Si_O_Si_bridges": 41, "oxygens_on_one_Si": 14, "O_O_bonds": 0}, "structure_from_the_learned_potentials": {"cell_angstrom": [10.5, 10.5, 30.0], "elements": "Si O O O O O O O O O Si Si O Si O O O O O Si O O Si Si Si O O Si O O O O O Si Si Si Si O O O Si O Si O O Si O Si O O O O O O O Si Si O O Si O Si Si O O Si O O O O O Si Hf Hf O Hf Hf O O O Hf O Hf O O O O O O O O O O O Hf Hf O O O O O O O O O O O Hf O O O Hf O Hf Hf O Hf O O Hf O Hf Hf O O Hf O O Hf O O Hf Hf O Hf O O O Hf O Hf O O Hf O O Ac O O O Ac O O Ac Ac O Ac Ac O O Ac O Ac O", "tags": "01001000000011111010000110011010001111010101011010101011001001100001111011121212221222222221112211222112122112121211121212221112211121211112122111111111111111111111", "positions_angstrom": [[1.001, 0.464, 6.298], [0.52, 9.308, 10.194], [0.733, 9.462, 5.672], [10.414, 1.648, 5.957], [2.372, 7.876, 11.609], [9.079, 9.995, 8.635], [3.467, 5.588, 7.51], [7.79, 6.24, 5.31], [2.524, 7.428, 5.685], [0.857, 7.606, 7.623], [3.625, 1.691, 6.762], [9.263, 5.832, 5.893], [4.836, 4.376, 11.357], [5.803, 8.736, 10.808], [3.639, 5.456, 16.734], [9.981, 3.808, 11.22], [7.154, 5.071, 13.594], [1.061, 4.887, 7.86], [4.296, 0.66, 13.06], [0.24, 6.236, 8.253], [2.949, 3.075, 7.248], [9.174, 3.035, 7.99], [0.988, 7.881, 6.021], [9.338, 5.248, 10.652], [2.859, 1.169, 12.56], [4.939, 6.402, 5.362], [7.831, 2.153, 5.932], [8.468, 6.059, 13.503], [10.443, 6.14, 9.854], [4.55, 7.909, 7.442], [4.761, 2.008, 10.066], [6.599, 3.22, 7.99], [0.977, 0.293, 7.904], [2.572, 4.368, 8.123], [3.94, 3.265, 10.696], [0.034, 10.497, 9.19], [3.961, 5.571, 15.162], [7.385, 9.204, 10.558], [10.41, 6.859, 5.3], [8.081, 7.5, 14.11], [3.802, 6.824, 6.477], [7.999, 2.348, 10.23], [9.294, 2.764, 6.366], [8.1, 4.838, 9.687], [5.089, 1.95, 6.094], [6.667, 3.838, 14.52], [2.888, 2.645, 11.833], [7.906, 3.385, 8.967], [9.666, 5.316, 14.304], [3.947, 0.714, 7.995], [1.66, 4.406, 18.863], [9.305, 6.053, 7.517], [10.41, 1.359, 10.076], [6.349, 5.993, 7.472], [0.505, 9.192, 12.911], [9.414, 2.208, 11.04], [7.565, 9.588, 8.966], [6.233, 4.165, 5.535], [8.483, 5.402, 19.187], [6.339, 5.727, 5.865], [6.504, 0.295, 8.74], [4.977, 0.622, 9.241], [1.435, 9.161, 11.549], [2.498, 0.951, 5.85], [7.126, 8.416, 7.947], [6.422, 2.822, 6.403], [9.533, 4.225, 5.64], [2.902, 4.027, 9.662], [5.606, 7.392, 9.817], [8.885, 6.152, 11.916], [4.758, 9.853, 10.252], [5.906, 7.376, 8.177], [1.741, 3.325, 20.583], [8.768, 3.643, 20.151], [4.824, 4.769, 19.175], [8.767, 6.97, 24.271], [5.207, 3.913, 17.264], [1.763, 8.225, 22.687], [7.038, 10.225, 14.962], [1.767, 0.25, 22.881], [3.516, 9.637, 23.17], [5.266, 8.225, 22.689], [5.475, 0.875, 14.623], [0.019, 5.821, 24.694], [3.516, 3.014, 24.642], [8.766, 5.498, 22.885], [0.016, 8.26, 24.643], [5.264, 2.974, 22.685], [7.012, 3.013, 24.641], [7.016, 8.263, 24.646], [3.517, 0.574, 24.695], [0.728, 3.621, 16.006], [5.969, 10.115, 17.99], [0.968, 8.52, 19.121], [3.516, 4.385, 23.17], [0.016, 9.635, 23.173], [3.386, 9.598, 18.574], [1.269, 7.711, 16.668], [0.017, 3.012, 24.64], [7.015, 0.573, 24.7], [1.767, 2.975, 22.685], [6.901, 4.323, 20.937], [10.018, 9.877, 15.813], [3.517, 5.823, 24.698], [1.981, 0.863, 16.954], [8.765, 8.225, 22.689], [5.268, 0.249, 22.881], [8.723, 10.43, 20.543], [3.509, 9.553, 21.035], [5.265, 5.499, 22.882], [5.657, 8.313, 12.313], [7.016, 9.636, 23.175], [1.887, 1.409, 13.845], [1.768, 6.97, 24.269], [5.292, 3.058, 20.432], [9.048, 10.041, 18.622], [5.23, 9.567, 19.876], [8.765, 0.249, 22.886], [6.43, 5.737, 17.314], [5.267, 1.72, 24.269], [3.557, 3.888, 21.054], [8.766, 1.721, 24.27], [5.266, 6.97, 24.271], [7.014, 5.824, 24.695], [4.824, 1.243, 19.7], [4.045, 0.756, 17.552], [3.506, 2.802, 17.686], [0.017, 0.573, 24.696], [1.767, 1.722, 24.268], [0.086, 10.097, 21.078], [1.651, 1.588, 19.62], [1.848, 10.042, 20.075], [7.015, 4.386, 23.17], [8.126, 1.717, 20.119], [0.017, 4.386, 23.17], [5.497, 7.604, 19.31], [5.497, 1.91, 16.41], [8.642, 7.514, 17.11], [6.498, 5.869, 19.3], [1.769, 5.5, 22.878], [10.127, 8.716, 17.436], [3.512, 8.264, 24.64], [8.765, 2.974, 22.686], [1.389, 2.711, 17.598], [4.231, 10.178, 15.781], [2.842, 5.167, 14.077], [9.235, 5.118, 16.822], [10.476, 4.128, 21.028], [6.587, 3.172, 18.589], [9.757, 2.996, 18.32], [4.142, 6.46, 12.159], [4.619, 6.977, 14.749], [5.166, 4.363, 15.112], [7.818, 1.358, 17.426], [0.921, 3.688, 13.663], [6.438, 2.444, 13.793], [8.732, 9.75, 13.232], [6.38, 8.113, 16.178], [9.339, 1.563, 12.496], [7.566, 3.626, 15.859], [2.629, 6.806, 18.508], [6.953, 9.652, 20.946], [1.839, 9.68, 15.092], [2.266, 0.069, 11.559]]}, "structure_after_r2SCAN": {"cell_angstrom": [10.5, 10.5, 30.0], "elements": "Si O O O O O O O O O Si Si O Si O O O O O Si O O Si Si Si O O Si O O O O O Si Si Si Si O O O Si O Si O O Si O Si O O O O O O O Si Si O O Si O Si Si O O Si O O O O O Si Hf Hf O Hf Hf O O O Hf O Hf O O O O O O O O O O O Hf Hf O O O O O O O O O O O Hf O O O Hf O Hf Hf O Hf O O Hf O Hf Hf O O Hf O O Hf O O Hf Hf O Hf O O O Hf O Hf O O Hf O O Ac O O O Ac O O Ac Ac O Ac Ac O O Ac O Ac O", "tags": "01001000000011111010000110011010001111010101011010101011001001100001111011121212221222222221112211222112122112121211121212221112211121211112122111111111111111111111", "positions_angstrom": [[1.001, 0.464, 6.298], [0.478, 9.201, 10.087], [0.733, 9.462, 5.672], [10.414, 1.648, 5.957], [2.372, 7.705, 11.354], [9.079, 9.995, 8.635], [3.467, 5.588, 7.51], [7.79, 6.24, 5.31], [2.524, 7.428, 5.685], [0.857, 7.606, 7.623], [3.625, 1.691, 6.762], [9.263, 5.832, 5.893], [4.81, 4.225, 11.415], [5.798, 8.686, 10.802], [3.422, 5.108, 16.59], [9.984, 3.78, 11.146], [7.034, 4.896, 13.488], [1.061, 4.887, 7.86], [4.244, 0.447, 12.928], [0.24, 6.236, 8.253], [2.949, 3.075, 7.248], [9.174, 3.035, 7.99], [0.988, 7.881, 6.021], [9.323, 5.228, 10.635], [2.806, 0.965, 12.45], [4.939, 6.402, 5.362], [7.831, 2.153, 5.932], [8.36, 5.882, 13.468], [10.42, 6.143, 9.846], [4.55, 7.909, 7.442], [4.76, 1.955, 10.049], [6.599, 3.22, 7.99], [0.977, 0.293, 7.904], [2.572, 4.368, 8.123], [3.9, 3.164, 10.704], [0.036, 10.465, 9.185], [3.785, 5.328, 15.035], [7.372, 9.17, 10.542], [10.41, 6.859, 5.3], [7.964, 7.311, 14.096], [3.802, 6.824, 6.477], [7.998, 2.331, 10.212], [9.294, 2.764, 6.366], [8.083, 4.839, 9.66], [5.089, 1.95, 6.094], [6.526, 3.644, 14.391], [2.816, 2.46, 11.748], [7.906, 3.385, 8.967], [9.538, 5.098, 14.24], [3.947, 0.714, 7.995], [1.446, 4.081, 18.74], [9.305, 6.053, 7.517], [10.414, 1.319, 10.07], [6.349, 5.993, 7.472], [0.539, 8.962, 12.775], [9.41, 2.177, 11.023], [7.565, 9.588, 8.966], [6.233, 4.165, 5.535], [8.256, 5.077, 19.098], [6.339, 5.727, 5.865], [6.504, 0.295, 8.74], [4.974, 0.579, 9.238], [1.434, 8.987, 11.402], [2.498, 0.951, 5.85], [7.126, 8.416, 7.947], [6.422, 2.822, 6.403], [9.533, 4.225, 5.64], [2.914, 4.008, 9.656], [5.621, 7.337, 9.804], [8.812, 6.088, 11.895], [4.759, 9.782, 10.196], [5.906, 7.376, 8.177], [1.505, 3.008, 20.444], [8.537, 3.299, 20.019], [4.601, 4.492, 19.049], [8.532, 6.6, 24.134], [5.017, 3.642, 17.114], [1.529, 7.854, 22.55], [6.979, 10.08, 14.936], [1.532, -0.121, 22.744], [3.281, 9.266, 23.034], [5.031, 7.854, 22.552], [5.391, 0.658, 14.512], [-0.216, 5.45, 24.558], [3.281, 2.643, 24.505], [8.532, 5.127, 22.748], [-0.218, 7.89, 24.506], [5.03, 2.603, 22.548], [6.777, 2.642, 24.504], [6.781, 7.892, 24.509], [3.283, 0.203, 24.558], [0.546, 3.258, 15.919], [5.8, 9.851, 17.91], [0.79, 8.22, 18.972], [3.282, 4.015, 23.033], [-0.218, 9.264, 23.036], [3.217, 9.305, 18.459], [1.12, 7.386, 16.532], [-0.218, 2.641, 24.503], [6.78, 0.202, 24.563], [1.532, 2.604, 22.548], [6.67, 3.969, 20.831], [9.937, 9.575, 15.602], [3.282, 5.452, 24.561], [1.832, 0.512, 16.862], [8.531, 7.854, 22.552], [5.033, -0.122, 22.744], [8.508, 10.07, 20.372], [3.276, 9.213, 20.912], [5.03, 5.129, 22.745], [5.631, 8.276, 12.304], [6.781, 9.265, 23.038], [1.844, 1.13, 13.742], [1.533, 6.599, 24.132], [5.057, 2.762, 20.278], [8.905, 9.761, 18.455], [5.009, 9.261, 19.754], [8.53, -0.122, 22.749], [6.228, 5.472, 17.209], [5.032, 1.35, 24.132], [3.315, 3.58, 20.928], [8.531, 1.35, 24.133], [5.031, 6.6, 24.134], [6.78, 5.453, 24.558], [4.582, 0.937, 19.605], [3.898, 0.464, 17.437], [3.322, 2.493, 17.582], [-0.218, 0.202, 24.559], [1.533, 1.351, 24.132], [-0.141, 9.717, 20.947], [1.406, 1.26, 19.522], [1.636, 9.725, 19.935], [6.78, 4.015, 23.033], [7.921, 1.365, 19.993], [-0.218, 4.015, 23.033], [5.266, 7.31, 19.152], [5.311, 1.68, 16.275], [8.536, 7.243, 17.038], [6.284, 5.576, 19.172], [1.534, 5.129, 22.742], [10.02, 8.447, 17.264], [3.278, 7.893, 24.504], [8.531, 2.604, 22.55], [1.224, 2.356, 17.49], [4.158, 9.918, 15.654], [2.713, 4.976, 13.894], [9.148, 4.843, 16.754], [10.241, 3.783, 20.912], [6.355, 2.872, 18.478], [9.553, 2.681, 18.231], [4.133, 6.35, 12.108], [4.407, 6.786, 14.727], [5.019, 4.154, 14.97], [7.663, 1.1, 17.291], [0.8, 3.398, 13.571], [6.304, 2.248, 13.661], [8.761, 9.566, 13.291], [6.257, 7.881, 16.119], [9.398, 1.571, 12.494], [7.391, 3.411, 15.751], [2.487, 6.457, 18.409], [6.744, 9.295, 20.818], [1.842, 9.31, 14.956], [2.248, -0.096, 11.387]]}, "run_times": ["melt and quench of 2 cells with the learned potential PET-MAD, 64 runs (164 atoms): 2,915 to 5,634 s each on 4 vCPUs (AMD EPYC, Intel Xeon).", "r²SCAN relaxation, 128 runs (164 atoms): 361 to 2,056 s each on 16 vCPUs (AMD EPYC, Intel Xeon).", "HSE06 single point, 4 runs (164 atoms): 862 to 1,192 s each on 16 vCPUs (AMD EPYC)."]}